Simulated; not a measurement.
{"step": "H2* → 2 H*", "covered_by": "CH2CHCH2*, 2 in the cell, or 1.9 a nm²", "face": "Ir(111)", "about": "Part of a network of reactions for the thermal atomic layer deposition of Ir on itself. The slab was cut from the crystal at rev-vdW-DF2's lattice (a = 3.859 Å), and is 11.1 Å thick, with its lowest 67% of atoms held. In rev-vdW-DF2's tests of this slab with Cl, CO and an adatom, a finer k-mesh than the energies' moved an energy of adsorption by up to 0.02 eV (1.0%), a wider cell (where the site was the same) by 0.05 eV (2.3%), and more held layers by 0.06 eV (2.9%), where the percentages are of those energies' mean size.", "method": "Plane-wave PAW DFT in our DFT code. rev-vdW-DF2 made the structures and vibrations, from starts that learned potentials proposed, and r²SCAN+rVV10, optB88-vdW and RPBE are single points on those structures. optB88-vdW is close kin to rev-vdW-DF2, so their agreement shows little. RPBE has no dispersion, so it binds large fragments too weakly, to the slab and to each other. A star marks what is adsorbed. Energies are electronic, with no zero-point energy unless they say so. PET-MAD ran with D3 dispersion. The slab is Ir96, with its lowest 64 atoms held, in a cell of 1.03 nm² by 27.5 Å, with a dipole correction. Its k-mesh is 2×2 shifted for structures and 3×3 shifted for energies, which are extrapolated from a Gaussian smearing of 0.2 eV. Each energy had a search for lower electronic states. rev-vdW-DF2's also tested for a magnet, and the other methods have spin only where it found one. In a bond or a structure the slab's atoms are marked (s) and the layer's (l), and z is from the slab's highest atom under the layer alone. Atoms count as bonded within 1.22 times the sum of their covalent radii plus 0.1 Å, and hollows of different stacking aren't told apart. Wavenumbers are with the slab held still, so by the reduced mass the stretch of a bond to one of its atoms is too low, by up to about half where that atom is much the lighter. The layer is held still too, so the stretch of a heavy atom's bond to one of its light atoms can be several times too low. The layer's copies are spectators, and whatever the equation names is added to them. Every structure has that same count, which stay whole on the slab but are arranged anew, and its energy is taken against the layer alone, as its own search arranged it, which needn't be the lowest way. What is added can squeeze the spectators into the rest of a small cell, which can cost more than on a wide face at this coverage. Only a metal atom that is added, bare or in a complex, may bond to spectators, and not if one of its ligands is their like. Any other bond to one counts as another species, and so as another step. Whether such a layer would form, or last at a process's temperature, isn't tested here. Each reactant and product is at its lowest found, in a cell of its own with the whole layer. But H2* was sought by landing the free molecule, so a lower form may lie behind a barrier. A path may pass through such a form, and the values still count from the given one.", "the_layer_alone_in_rev-vdW-DF2": {"copies_by_their_bonds": {"C to 1 Ir (×3)": 2}}, "search": "The learned potential PET-MAD began 18 scans and 40 guesses with the bonds half made, tried tops in 80 further arrangements of the spectators, and refined the lowest. DFT tried 4 of its lowest paths, and a lower one may exist. Moves between sites, of the spectators too, are taken to be faster than the step.", "known_errors": ["Against 15 barriers of small molecules on Ru, Rh, Ir and NiAl, derived from measurements (three are those of functionals that match molecular beams, one of them RPBE), the mean absolute error was 0.41 eV (46% of the mean size) in rev-vdW-DF2, 0.50 (55%) in r²SCAN+rVV10, 0.35 (39%) in optB88-vdW and 0.16 (18%) in RPBE. On average rev-vdW-DF2 put the 7 from the gas 0.56 eV (77%) too low, the 5 splittings on the surface 0.29 eV (31%) too low and the 3 recombinations 0.28 eV (22%) too high. In rev-vdW-DF2, 29 differences between them of over 0.2 eV (0.87 on average) were 58% off, and 86% had the right sign. So rev-vdW-DF2 missed our pass mark (0.2 eV and 25%, with differences under 50% off and 85% right in sign). RPBE met it. Trends between faces are barely tested. No measured case had a halogen, a precursor or a large ligand, or was on Mo or a silicide.", "That check is of clean faces. Among spectators only two values were checked, water's binding among O on Ru and CO's barrier to burning among O on Rh (with 0.44 of a layer, against the measured 0.5), and the mean absolute error was 0.18 eV (20% of the mean size) in rev-vdW-DF2, 0.33 (37%) in r²SCAN+rVV10, 0.18 (21%) in optB88-vdW and 0.27 (30%) in RPBE. These are too few for a pass.", "A lower arrangement may exist. A fragment that is no step's reactant has seldom had such a start.", "Of 161 random states and tops on covered faces, a search twice as long from another seed found one lower by over 0.1 eV for 29 (18%), by 1.12 eV at most, and only a higher one for 25. It found one for 1 of the 2 that had none.", "In 14 random cases with no spin in the narrower cells, VASP's r²SCAN+rVV10 gave the saddles' heights over their two ends within 0.008 eV of this program's on average (1.0% of their mean size), and 0.04 eV at worst."], "outcome": "The top is a saddle that was converged on DFT's forces, with a negative curvature along its mode. DFT relaxations from its two sides gave the structures before and after it. Those could stop at 0.05 eV/Å, so either may be a shelf and no true minimum. The saddle's mode hardly changes the reacting H–H distance, so it's mainly another motion, such as a turn, a slide or an approach to the slab.", "top_above_the_reactants_eV": {"covered": {"rev-vdW-DF2": 0.14, "r²SCAN+rVV10": 0.08, "optB88-vdW": 0.17, "RPBE": 0.28, "range": "0.20 eV, 119% of their mean size (0.09 eV without RPBE)"}, "clean": {"rev-vdW-DF2": 0.06, "r²SCAN+rVV10": 0.0, "optB88-vdW": 0.07, "RPBE": 0.16}}, "top_above_the_free_molecule_eV": {"covered": {"rev-vdW-DF2": 0.06, "r²SCAN+rVV10": -0.01, "optB88-vdW": 0.07, "RPBE": 0.3, "range": "0.31 eV, 282% of their mean size (0.08 eV without RPBE)", "signs": "too near zero to tell"}, "clean": {"rev-vdW-DF2": 0.01, "r²SCAN+rVV10": -0.06, "optB88-vdW": 0.01, "RPBE": 0.18}}, "top_above_the_products_eV": {"covered": {"rev-vdW-DF2": 0.95, "r²SCAN+rVV10": 1.09, "optB88-vdW": 0.9, "RPBE": 0.92, "range": "0.19 eV, 20% of their mean size (0.19 eV without RPBE)"}, "clean": {"rev-vdW-DF2": 1.01, "r²SCAN+rVV10": 1.19, "optB88-vdW": 0.95, "RPBE": 0.93}}, "reaction_energy_eV": {"covered": {"rev-vdW-DF2": -0.8, "r²SCAN+rVV10": -1.02, "optB88-vdW": -0.73, "RPBE": -0.64, "range": "0.38 eV, 48% of their mean size (0.29 eV without RPBE)", "signs": "agree"}, "clean": {"rev-vdW-DF2": -0.96, "r²SCAN+rVV10": -1.18, "optB88-vdW": -0.88, "RPBE": -0.77}}, "rise_of_the_top_from_the_clean_face_eV": {"rev-vdW-DF2": 0.05, "r²SCAN+rVV10": 0.05, "optB88-vdW": 0.06, "RPBE": 0.11, "range": "0.06 eV, of values near zero (0.01 eV without RPBE)", "signs": "agree"}, "rates": {"about": "By transition-state theory, at kT/h over the highest in free energy of the top and the two sides, with no tunnelling, diffusion or count of equivalent paths. Where two fragments meet, a constant is per site, and is to be multiplied by both coverages. The adsorbate's atoms vibrate harmonically on a rigid slab, with imaginary modes and those under 50 cm⁻¹ raised to that, which understates the entropy of what is loosely bound. They leave out the layer's own vibrations and the entropy of its arrangements.", "°C": [200, 300, 400], "forward": {"rev-vdW-DF2_zero_point_change_to_the_top_eV": 0.0, "rev-vdW-DF2_prefactor_over_the_top_at_300_°C_per_s": "7.9e+11", "log10_rate_constant_per_s": {"rev-vdW-DF2": [10.4, 10.7, 10.8], "r²SCAN+rVV10": [11.1, 11.2, 11.3], "optB88-vdW": [10.2, 10.5, 10.7], "RPBE": [9.0, 9.5, 9.8], "range": [2.1, 1.7, 1.5], "range_without_RPBE": [0.9, 0.7, 0.6]}}, "backward": {"rev-vdW-DF2_zero_point_change_to_the_top_eV": -0.04, "rev-vdW-DF2_prefactor_over_the_top_at_300_°C_per_s": "3.3e+13", "log10_rate_constant_per_s": {"rev-vdW-DF2": [3.8, 5.6, 6.9], "r²SCAN+rVV10": [2.2, 4.3, 5.7], "optB88-vdW": [4.3, 6.0, 7.2], "RPBE": [4.1, 5.8, 7.0], "range": [2.1, 1.7, 1.5], "range_without_RPBE": [2.1, 1.7, 1.5]}}, "from_the_gas": {"about": "Of an ideal gas that is trapped at every collision, and then either leaves or takes this step, on 15 sites a nm². It assumes a free way to where the path begins, which may be a ready hole in the layer, so the real chance may be orders of magnitude lower.", "collisions_per_site_and_s_at_10_Pa": [57000.0, 52000.0, 48000.0], "log10_chance_per_collision_if_the_way_in_is_free": {"rev-vdW-DF2": [-1.9, -1.7, -1.5], "r²SCAN+rVV10": [-1.2, -1.1, -1.0], "optB88-vdW": [-1.9, -1.7, -1.5], "RPBE": [-4.4, -3.7, -3.2], "range": [3.2, 2.6, 2.2], "range_without_RPBE": [0.7, 0.6, 0.5]}}}, "in_rev-vdW-DF2": {"apart": {"H2*": "it lies clear of the slab", "H*": "H to 1 Ir"}, "along_the_path": {"before": {"eV_against_the_top_on_the_structures_mesh": -0.14, "parting_H1–H2_Å": 0.75, "bonded": "it lies clear of the slab"}, "top": {"eV_against_the_top_on_the_structures_mesh": 0.0, "parting_H1–H2_Å": 0.77, "bonded": "no bond to the slab"}, "after": {"eV_against_the_top_on_the_structures_mesh": -0.81, "parting_H1–H2_Å": 2.08, "bonded": "H to 3 Ir; H to 1 Ir"}}, "at_the_top": {"bonds_to_the_slab_Å": "none, and the nearest contact is 2.29 Å", "own_bonds_Å": {"H1–H2": 0.77}, "bader_charge_e": 0.0, "bader_charges_e": {"H1": 0.01, "H2": -0.0}, "work_function_eV": {"the_layer_alone": 4.49, "with_it": 4.4}, "wavenumbers_cm-1": "375i 185 237 328 362 3938", "to_the_nearest_spectators_Å": ["H2–H(l) 2.28", "H2–H(l) 3.25"], "structure_Å": "H1 0.00 0.00 2.07; H2 -0.67 -0.34 2.24; H(l) -2.68 0.73 2.21; H(l) -2.24 -3.19 2.16"}}, "notes": ["On the clean face, the saddle's mode hardly changes the reacting H–H distance, so it's mainly another motion, such as a turn, a slide or an approach to the slab."], "doubts": ["Some of these results are doubtful; see the notes after them."], "notes_on_the_results": {"doubts": ["The clean face's top has a second imaginary mode, of 129i cm⁻¹, so a lower structure may lie near."]}, "run_times": ["a search for a fragment's layers with the learned potential PET-MAD (152 atoms): 3,305 s on 16 vCPUs (AMD EPYC).", "anneals by molecular dynamics, and relaxations with a learned potential, and not DFT (112 atoms): 85 s on one shared H100.", "relaxations with a learned potential, and not DFT (112 atoms): 1 s on one shared H100.", "rev-vdW-DF2 relaxation of a slab in our DFT code, 4 runs (112 atoms): 121 to 241 s each on 16 vCPUs (AMD EPYC).", "rev-vdW-DF2 single point on a slab in our DFT code, with a search for lower electronic states, 4 runs (112 to 114 atoms): 60 to 976 s each on 16 vCPUs (AMD EPYC, Intel Xeon).", "a search for a fragment's poses with the learned potential PET-MAD (98 atoms): 132 s on 16 vCPUs (AMD EPYC).", "a search for a step's saddles with the learned potential PET-MAD, 2 runs (98 to 114 atoms): 1,114 to 3,094 s each on 16 vCPUs (AMD EPYC, Intel Xeon).", "a search for a fragment's poses among spectators with the learned potential PET-MAD (114 atoms): 448 s on 16 vCPUs (Intel Xeon).", "rev-vdW-DF2 search for a saddle and its ends in our DFT code, with the learned potential PET-MAD choosing the steps (114 atoms): 3,886 s on 16 vCPUs (Intel Xeon).", "r²SCAN+rVV10 single point on a slab in our DFT code, with a search for lower electronic states, 2 runs (112 to 114 atoms): 429 to 484 s each on 16 vCPUs (Intel Xeon).", "optB88-vdW single point on a slab in our DFT code, with a search for lower electronic states, 2 runs (112 to 114 atoms): 84 to 219 s each on 16 vCPUs (Intel Xeon).", "RPBE single point on a slab in our DFT code, with a search for lower electronic states, 2 runs (112 to 114 atoms): 62 to 135 s each on 16 vCPUs (AMD EPYC, Intel Xeon).", "rev-vdW-DF2 force constants of an adsorbate by finite differences in our DFT code (114 atoms): 408 s on 16 vCPUs (AMD EPYC)."]}